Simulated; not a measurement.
{"formula": "La5ZnAl4", "space_group": "P4/mmm", "property": "electric field gradients and quadrupole couplings", "method": {"name": "r²SCAN", "program": "dft", "known_error": "In our tests on 74 crystals, 83 quadrupole couplings of various elements lay typically 10% from the measured ones, and within 25% four times in five, though small ones can be far off."}, "notes": ["The gradients are for atoms at rest. Vzz is the tensor's principal value of largest size. A coupling is the size of eQVzz/h, for the isotope's tabulated quadrupole moment Q (Stone, IAEA, INDC(NDS)-0833, 2021). A site's number counts its element's sites in the structure's order.", "At La1, La2, La3 and Zn, a coarser mesh of k-points may change the gradient by up to a quarter, or by 0.04 × 10²¹ V/m² where it is small."], "values": {"sites": {"La1": {"Vzz_1e21_V_per_m2": -1.43, "asymmetry": 0.0, "isotope": "139La", "quadrupole_coupling_size_MHz": 7.1, "highest_NQR_line_MHz": 1.52}, "La2": {"Vzz_1e21_V_per_m2": -2.54, "asymmetry": 0.0, "isotope": "139La", "quadrupole_coupling_size_MHz": 12.7, "highest_NQR_line_MHz": 2.72}, "La3": {"Vzz_1e21_V_per_m2": 0.47, "asymmetry": 0.0, "isotope": "139La", "quadrupole_coupling_size_MHz": 2.35, "highest_NQR_line_MHz": 0.503}, "Zn": {"Vzz_1e21_V_per_m2": 0.89, "asymmetry": 0.0, "isotope": "67Zn", "quadrupole_coupling_size_MHz": 2.62, "highest_NQR_line_MHz": 0.787}, "Al1": {"Vzz_1e21_V_per_m2": -0.18, "asymmetry": 0.0, "Vzz_axis": "along c", "isotope": "27Al", "quadrupole_coupling_size_MHz": 0.625, "highest_NQR_line_MHz": 0.188}, "Al2": {"Vzz_1e21_V_per_m2": -0.58, "asymmetry": 0.0, "Vzz_axis": "along c", "isotope": "27Al", "quadrupole_coupling_size_MHz": 2.06, "highest_NQR_line_MHz": 0.617}}}, "structure": {"cell": {"a": 3.78, "c": 19.258}, "sites": [["La", "1a", 0, 0, 0], ["La", "2g", 0, 0, 0.2009], ["La", "2g", 0, 0, 0.4024], ["Zn", "1d", 0.5, 0.5, 0.5], ["Al", "2h", 0.5, 0.5, 0.1001], ["Al", "2h", 0.5, 0.5, 0.3029]], "relaxed_in": "r²SCAN", "starting_structure": "a calculated one from the Alexandria database"}, "ground_state": {"method": "r²SCAN", "program": "dft", "energy_above_hull_meV_per_atom": 71, "magnetic_order": "none"}, "notes_on_the_results": {"notes": ["By Löwdin's projections, Al1's p orbital along the axis of Vzz holds 0.71 electrons, and the two across it 0.70 each on average; Al2's p orbital along the axis of Vzz holds 0.76 electrons, and the two across it 0.70 each on average. These counts move charge from anions to cations, so they compare only between sites with like neighbours, and to about 0.03 electron. In our tests an imbalance of under 0.2 electron followed the gradient poorly."]}, "run_times": {"this_property": ["r²SCAN single point with electric field gradients, 2 runs (10 atoms): 10 s (676 k-points) and 14 s (1,350 k-points) on 16 vCPUs (AMD EPYC).", "r²SCAN single point (10 atoms, 324 k-points): 21 s on 4 vCPUs (AMD EPYC).", "Together these used 7.8 vCPU-minutes."]}}